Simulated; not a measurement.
{"formula": "Y2V3O9", "space_group": "P2_1", "property": "refractive index and optical absorption", "method": {"name": "r²SCAN+U by independent particles, moved to HSE06's gap, without excitons, local fields, phonons or spin–orbit coupling", "program": "dft", "known_error": "We have no test on magnets, and in our tests on 54 other crystals with direct gaps over 1.2 eV, it missed the refractive index measured below the gap by 3% on average."}, "notes": ["HSE06 can hold up moments and open a false gap in a compound that is really a metal, as many with one d electron or a mixed valence are.", "The onsets share the error of HSE06's gap. In our tests on seven magnetic oxides of Ti or V, HSE06's gap was 0.9 to 2.2 eV wider than the measured one.", "Coordinates of k are in the reciprocal axes of the conventional cell.", "The remaining notes are on the crystal's structure and ground state.", "r²SCAN+U can choose the wrong magnetic order, or give one to a crystal that really has none.", "A U can give moments to a compound with one d electron that really has none, as it does the metal SrVO₃, and VO₂, whose ions really pair.", "With a U, an order of the d orbitals can distort a crystal far more than it really does."], "caution": "Some of these results are doubtful; see the notes after them.", "values": {"refractive_index_at_long_wavelengths": 2.45, "electronic_permittivity": 6.02, "refractive_index_at_589_nm": 2.95, "refractive_index_at_589_nm_by_polarisation": {"along a": 2.87, "along b": 2.97, "along c": 3.01}, "birefringence_at_long_wavelengths": 0.081, "birefringence_at_589_nm": 0.14, "abbe_number": null, "onset_of_direct_absorption_at_1_per_μm_eV": 2.11, "onset_above_band_gap_eV": 0.02, "onset_of_direct_absorption_at_10_per_μm_eV": 2.39, "direct_absorption_at_589_nm_per_μm": 0.86, "efficiency_of_an_ideal_solar_cell_0.5_μm_thick_by_direct_absorption_percent": 20.0}, "structure": {"cell": {"a": 5.218, "b": 16.157, "c": 7.564, "beta": 90.01}, "sites": [["Y", "2a", 0.2268, 0, 0.0034], ["Y", "2a", 0.2452, 0.3288, 0.9977], ["Y", "2a", 0.258, 0.0311, 0.5042], ["Y", "2a", 0.2692, 0.7056, 0.5002], ["V", "2a", 0.2345, 0.1797, 0.2459], ["V", "2a", 0.2446, 0.8478, 0.2546], ["V", "2a", 0.2518, 0.5131, 0.7271], ["V", "2a", 0.2557, 0.1819, 0.7582], ["V", "2a", 0.2568, 0.8522, 0.7415], ["V", "2a", 0.2599, 0.518, 0.2268], ["O", "2a", 0.009, 0.7546, 0.7789], ["O", "2a", 0.0313, 0.7609, 0.2143], ["O", "2a", 0.0446, 0.4187, 0.1862], ["O", "2a", 0.0534, 0.0792, 0.2245], ["O", "2a", 0.0555, 0.4225, 0.8186], ["O", "2a", 0.0606, 0.0756, 0.7742], ["O", "2a", 0.1476, 0.1716, 0.506], ["O", "2a", 0.1812, 0.505, 0.5046], ["O", "2a", 0.187, 0.8495, 0.5012], ["O", "2a", 0.3054, 0.181, 0.9906], ["O", "2a", 0.3346, 0.5286, 0.0053], ["O", "2a", 0.3442, 0.8625, 0.003], ["O", "2a", 0.4274, 0.9541, 0.2759], ["O", "2a", 0.4358, 0.9531, 0.7222], ["O", "2a", 0.457, 0.6124, 0.3192], ["O", "2a", 0.4693, 0.2766, 0.7133], ["O", "2a", 0.4698, 0.6141, 0.6872], ["O", "2a", 0.4905, 0.2777, 0.2725]], "relaxed_in": "r²SCAN+U (U = 1 eV on V)", "starting_structure": "a calculated one from the Materials Project"}, "ground_state": {"method": "r²SCAN+U", "program": "dft", "energy_above_hull_meV_per_atom": 108, "magnetic_order": "ferromagnetic"}, "notes_on_the_results": {"notes": ["Every transition is moved up by 1.43 eV, which makes the least direct gap 2.09 eV, as in HSE06. That is also its band gap, to within 0.02 eV.", "The transition across r²SCAN+U's least direct gap, at the zone-boundary point k = (0.5, 0, 0), is weak: its Kane energy 2|p|²/m is 0.03 eV, as a mean over polarisations. That is summed over the 2 transitions within about 0.03 eV of the lowest. The first transition at that point whose mean Kane energy is 1 eV or more lies 2.82 eV higher.", "The polarisations' onsets lie close together: their spread, from where one reaches 1 per μm to where all do, is 0.05 eV.", "Up to 9 eV, the mean ε₂, smoothed by 0.1 eV, has peaks of 4.9 at 2.8 eV and 5.6 at 5.3 eV.", "Light of 589 nm lies above the direct gap, so the index there is the real part of a complex one, which we haven't tested and which can change fast with the wavelength. The mean index rises by 0.0665 from 656 to 486 nm, for an Abbe number of 29.5, which doesn't count, since the crystal absorbs at or near those wavelengths.", "Sunlight (AM1.5G) offers 12.8 mA/cm² above the band gap of 2.08 eV, of which a film 500 nm thick on a mirror, with no reflection at its front, absorbs 12.2. With only the radiative loss of a perfect absorber with that gap, a film's efficiency would be 20.0%. That is as uncertain as the absorption near the edge.", "The shift exceeds the gap that it corrects, so the strength of the absorption near the edge is uncertain. Where that absorption is strong, the index is uncertain too, even at long wavelengths. In a magnet one shift for all transitions is crude, and those within an ion's own shell, which colour many such crystals, are missing.", "The remaining notes are on the crystal's structure and ground state.", "The crystal's relaxation began in space group P2_12_12_1 with 56 atoms in the primitive cell, and didn't keep that symmetry."]}, "run_times": {"this_property": ["HSE06 single point with band energies (56 atoms, 12 k-points, bands at 8 k-points, spin-polarised): 3.8 min on 32 vCPUs (AMD EPYC).", "r²SCAN+U single point with independent-particle optics (56 atoms, 64 k-points, 483 bands, k·p interpolation between the k-points, spin-polarised): 8.8 min on 16 vCPUs (AMD EPYC).", "r²SCAN+U single point with independent-particle optics (56 atoms, 64 k-points, 1 k-point for the optics, 169 empty bands, spin-polarised): 11 min on 16 vCPUs (AMD EPYC).", "Together these used 7.4 vCPU-hours."]}}